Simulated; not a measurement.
{"formula": "Sr2MgH6", "space_group": "P-3m1", "property": "point defect", "of": {"defect": "La on Sr's site"}, "method": {"name": "r²SCAN supercell at one k-point, searched from several starting structures in PBEsol, corrected for its size, and set against HSE06's band edges", "program": "VASP 6.6.1, with our DFT code for the band edges and the permittivity, and pydefect 0.10.1 for the correction"}, "notes": ["Charges from +1 to −3 were calculated, in a supercell of 54 atoms whose images lie 9.5 Å apart. There, at one mean-value k-point, away from Γ, VASP relaxed 21 defect structures with PBEsol, and then, with r²SCAN, the best at each charge that the defect held. A relaxation stops, often at its first step in the second functional, once it is predicted to gain under 4 meV more in the first or 8 meV in the second, and that gain is counted. One that runs out of steps may have up to 50 meV left. The size correction (after Kumagai and Oba) uses a static permittivity of 11.9 to 17.2 by axis.", "Where La has a partly filled d or f shell, its levels are less sure, since r²SCAN misplaces such a shell.", "The remaining notes are on the crystal's structure and ground state.", "The gap in r²SCAN is typically 20 to 30% too narrow, by our tests."], "caution": "Some of these results are doubtful; see the notes after them.", "values": {"host_band_gap_eV": 3.72, "stable_charges": [1, 0], "further_charges_may_be_stable": true, "transition_levels": [{"charges": "+1/0", "above_valence_band_eV": null, "below_conduction_band_eV": null}], "formation_energy_with_fermi_level_at_valence_band_top_eV": {"+1": -2.28, "0": null, "-1": 5.07}, "formation_energy_with_fermi_level_in_mid_gap_eV": -0.42, "growth_for_these_energies": {"chemical_potentials_from_elements_at_0_K_eV": {"La": -1.37, "Sr": -1.05}, "in_equilibrium_with": ["elemental Mg", "solid SrH₂ from the Materials Project", "solid SrMgH₄ from the Materials Project", "solid SrLa₂H₈ from Alexandria"]}, "unpaired_electrons": {"+1": 0, "0": 1}}, "structure": {"cell": {"a": 5.471, "c": 4.187}, "sites": [["Sr", "2d", "1/3", "2/3", 0.2636], ["Mg", "1a", 0, 0, 0], ["H", "6i", 0.1767, 0.8233, 0.7652]], "relaxed_in": "r²SCAN", "starting_structure": "a calculated one from the Materials Project"}, "ground_state": {"method": "r²SCAN", "program": "our DFT code", "energy_above_hull_meV_per_atom": 5, "magnetic_order": "none"}, "notes_on_the_results": {"notes": ["Aligned by the mean electrostatic potential, HSE06's valence-band top lies 0.38 eV below r²SCAN's, and its conduction-band bottom 0.06 eV above r²SCAN's, whose gap is 3.28 eV with the supercell's settings. Unless it is said below, a deep level stays put while those edges move, so its depth changes by that edge's shift.", "It isn't known whether the defect can turn negative.", "At a charge of +1, it has 12 H at 2.46 to 2.58 Å, where Sr had 12 H at 2.56 to 2.74 Å. At a charge of 0 the defect has the localised electron. 90% of its orbital is on one La. The La's 12 bonds to H, of 2.46 to 2.58 Å, change by between −0.06 and +0.49 Å.", "At a charge of −1 it or the atoms near it can rearrange, but the best such structure that was found misses being stable by 0.67 eV where it comes nearest: it has 10 H at 2.42 to 2.82 Å, where Sr had 12 H at 2.56 to 2.74 Å (of which 2 H are now 3.32 to 3.47 Å away), and 2 H atoms have moved 0.6 to 0.8 Å away from the defect's site.", "By these energies the crystal can't form from H₂ at 1000 K and 1 bar (−0.71 eV for H), so, of the growths that its competing phases allow, the one that needs the least of that gas is taken, whether or not it is the best. These energies put the crystal 5 meV per atom above its competing phases of other formulas, which is within the functional's error, so it is taken as level with them, which narrows the chemical potentials' range or fixes them.", "The following capture's numbers are only for information, and aren't settled, since the energy of one of its two charges isn't. At a charge of 0 the defect can capture a hole from the valence-band top, which frees 2.95 eV. The atoms then move, by 2.0 amu^½ Å in mass-weighted distance, and give 0.64 eV to phonons, so the emission peaks at 2.31 eV. Of that relaxation, 0.35 eV is the correction for the cell's size, mostly for the ions' polarisation beyond it. The motion and its forces are only those within the cell. By the forces that set off that motion, the phonons' mean energy is 112 meV, and so the Huang–Rhys factor is 5.7. That makes the band 0.63 eV wide at half its height in the cold, and 0.64 eV at 300 K. The two states' parabolas cross 2.1 eV up, which is the classical barrier to capture without light. Any error in HSE06's gap passes into these energies.", "At a charge of 0 the electron settles on La, whose empty 4f levels r²SCAN puts too low, so that charge's energy and levels aren't settled.", "These numbers aren't settled, and are only for information. With the Fermi level at the valence-band top, the formation energy came out at 0.67 eV at a charge of 0. A localised carrier's energy is from an orbital of the distorted cell without it, and moves with its band edge from r²SCAN to HSE06. Counted from the valence-band top, the runs put the level (+1/0) at 2.96 eV.", "With the Fermi level at the valence-band top, the formation energy is 9.30 eV at a charge of −2 and 13.71 eV at −3. By these runs those charges are never stable, and in a larger cell the defect may not keep them.", "With the Fermi level less than 2.28 eV above the valence-band top its energy is below zero, so it would form until it had pushed the Fermi level back.", "Only the nearest neighbours are listed, so longer bonds may be left out. HSE06 often makes so wide a gap too narrow, by a few tenths of an eV or, in the widest, by over 2 eV, so levels may lie further from one edge or both than is given, and one just inside the true gap may be missed. The edges' error also passes into the formation energies of charged states, and of those with a shallow or localised carrier."], "on_the_method": {"known_error": "Twenty donors' levels were 0.15 eV from measured ones on average, but the seven deeper than 0.1 eV were 0.4 off and the worst 1.4; formation energies were 0.5 eV off for Schottky and Frenkel pairs, nearly all in halides, and a like calculation of neutral oxygen vacancies was 0.8 eV off."}}, "run_times": {"this_property": ["Our DFT code, r²SCAN single point (9 atoms, 150 k-points): 7 s on 4 vCPUs (Intel Xeon).", "Our DFT code, HSE06 single point with band energies (9 atoms, 60 k-points, bands at 2 k-points): 7 s on 16 vCPUs (Intel Xeon).", "Our DFT code, r²SCAN single point with band energies (9 atoms, 189 k-points, bands at 4 k-points): 6 s on 4 vCPUs (Intel Xeon).", "Our DFT code, r²SCAN DFPT Γ-point phonons, permittivity and Born charges with their ground state (9 atoms, 150 k-points, further k-points of its own for the field's response): 10 s on 16 vCPUs (AMD EPYC).", "pydefect, finite-size charge corrections, 32 runs: 1 to 4 s each on 4 vCPUs (AMD EPYC), summing to 76 s.", "Its runs, timed or not, include those on the perfect crystal, and any on an element, but not those behind its hull of competing phases."]}}